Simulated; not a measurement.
{"formula": "Mg4IrIn3", "space_group": "P4/mmm", "property": "relaxed structure and formation energy", "method": {"name": "r²SCAN", "program": "dft", "known_error": "On alloys and other crystals with few anions or none in our tests, it missed measured formation enthalpies by 0.05 eV per atom and volumes by 1.5% on average. Its competing phases and elements may have used any of our builds. Put on one zero, their energies agreed within 0.13 meV per atom in nine of ten, but about one magnetic run in fifty ended in another state."}, "notes": ["A learned potential took the relaxation's first steps, and DFT finished it. No distortion of lower symmetry was looked for, except any that an order of spins or orbitals brings, so the crystal may be unstable against one.", "The values with spin–orbit coupling rest on a further run, with no atom moved. All the others leave it out.", "The hull is built from a list of measured and predicted phases of these elements, in the same method. Most of those were relaxed by a learned potential and then loosely by DFT, which in a few left the potential's cell as it was.", "In our tests the cohesive energies of 22 transition metals missed by 0.4 eV per atom on average, and a compound carries its elements' errors in proportion.", "The states at the Fermi level are averaged over about 0.1 eV.", "A label such as Mg1 counts that element's sites, in the structure's order.", "The formation energy is relative to hcp Mg, fcc Ir and tetragonal In.", "Our list of phases has no other structure of this formula, so none was compared."], "values": {"formation_energy_eV_per_atom": -0.211, "energy_above_hull_meV_per_atom": 46, "cohesive_energy_eV_per_atom": 2.86, "band_gap_eV": 0.0, "states_at_fermi_level_per_eV_per_atom": 0.35, "unenhanced_sommerfeld_coefficient_mJ_per_K2_per_mol_of_atoms": 0.83, "density_g_per_cm3": 6.4, "volume_Å3_per_atom": 20.56, "magnetic_order": "none", "formation_energy_with_spin_orbit_eV_per_atom": -0.206, "band_gap_with_spin_orbit_eV": 0.0, "states_at_fermi_level_with_spin_orbit_per_eV_per_atom": 0.36, "dimensions_of_bonding": 3, "is_polar": false, "nearest_neighbours_Å": {"Mg–Ir": 2.67, "Mg–In": 3.15}, "neighbours": {"Mg1": "4 Ir at 2.67 Å, 5 Mg (1 at 2.91 and 4 at 3.17 Å) and 4 In at 3.19 Å", "Mg2": "8 In (4 at 3.15 and 4 at 3.17 Å) and 4 Mg at 3.17 Å [cuboctahedron]", "Ir": "8 Mg at 2.67 Å [cube]", "In1": "8 Mg at 3.17 Å and 4 In at 3.17 Å [cuboctahedron]", "In2": "8 Mg (4 at 3.15 and 4 at 3.19 Å) and 4 In at 3.17 Å [cuboctahedron]"}, "shortest_distances_of_other_pairs_Å": {"Ir–Ir": 3.17, "Ir–In": 3.72}, "lowest_mixture_of_other_formulas": [{"formula": "MgIn", "space_group": "P4/mmm", "share_of_atoms": 0.5, "formation_energy_eV_per_atom": -0.136, "structure_is_from": "the Materials Project"}, {"formula": "Mg2IrIn", "space_group": "P6_3/mmc", "share_of_atoms": 0.5, "formation_energy_eV_per_atom": -0.379, "structure_is_from": "OQMD"}], "energy_above_that_mixture_meV_per_atom": 46}, "structure": {"cell": {"a": 3.174, "c": 16.33}, "sites": [["Mg", "2g", 0, 0, 0.0891], ["Mg", "2g", 0, 0, 0.3627], ["Ir", "1c", 0.5, 0.5, 0], ["In", "1d", 0.5, 0.5, 0.5], ["In", "2h", 0.5, 0.5, 0.2276]], "relaxed_in": "r²SCAN", "before_relaxation": {"source": "a calculated one from the Alexandria database", "space_group": "P4/mmm", "cell": {"a": 3.22, "c": 16.295}, "sites": [["Mg", "2g", 0, 0, 0.0896], ["Mg", "2g", 0, 0, 0.3619], ["Ir", "1c", 0.5, 0.5, 0], ["In", "1d", 0.5, 0.5, 0.5], ["In", "2h", 0.5, 0.5, 0.2278]]}}, "notes_on_the_results": {"notes": ["No moments survive from a start with parallel spins."]}, "run_times": {"relaxation_and_ground_state": ["The learned potential PET-MAD, first guess at the structure, which DFT may not use (8 atoms): 13 s on 4 vCPUs (AMD EPYC).", "r²SCAN single point, 4 runs (8 atoms): from 9 s (256 k-points, light settings) to 15 s (256 k-points, spin-polarised, light settings) on 4 vCPUs (AMD EPYC), summing to 48 s.", "r²SCAN relaxation (8 atoms, 256 k-points, 7 steps): 27 s on 4 vCPUs (AMD EPYC).", "r²SCAN relaxation (8 atoms, 512 k-points, 5 steps): 12 s on 16 vCPUs (AMD EPYC).", "r²SCAN single point with band energies (8 atoms, 288 k-points, bands at 162 k-points): 9 s on 16 vCPUs (AMD EPYC).", "r²SCAN single point with density of states (8 atoms, 162 k-points, 1,296-point k-mesh for the density of states): 18 s on 4 vCPUs (AMD EPYC).", "r²SCAN+SOC single point with density of states (8 atoms, 162 k-points, 1,296-point k-mesh for the density of states): 21 s on 16 vCPUs (AMD EPYC).", "Together these used 18 vCPU-minutes."]}}